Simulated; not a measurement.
{"formula": "Li4CaBi2", "space_group": "R-3m", "property": "relaxed structure and formation energy", "method": {"name": "r²SCAN", "program": "dft", "known_error": "On compounds other than oxides and halides in our tests, it missed measured formation enthalpies by 0.06 eV per atom and volumes by 1.6% on average. Its competing phases and elements may have used any of our builds. Put on one zero, their energies agreed within 0.13 meV per atom in nine of ten, but about one magnetic run in fifty ended in another state."}, "notes": ["A learned potential took the relaxation's first steps, and DFT finished it. No distortion of lower symmetry was looked for, except any that an order of spins or orbitals brings, so the crystal may be unstable against one.", "The values with spin–orbit coupling rest on a further run, with no atom moved. All the others leave it out. In our tests on four compounds of Pb, formation energies lay 0.12 eV per atom below measured enthalpies on average without the coupling, and 0.03 below with it.", "The hull is built from a list of measured and predicted phases of these elements, in the same method. Most of those were relaxed by a learned potential and then loosely by DFT, which in a few left the potential's cell as it was.", "Without spin–orbit coupling, which lowers free atoms of Tl, Pb, Bi and Po, the cohesive energy is too high.", "A label such as Li1 counts that element's sites, in the structure's order.", "The formation energy is relative to bcc Li, fcc Ca and rhombohedral Bi.", "Our list of phases has no other structure of this formula, so none was compared.", "Without spin–orbit coupling, the gap in r²SCAN of a compound of Pb, Bi or Po can be far wider than the real one, as it is in PbTe and Bi₂Te₃.", "With spin–orbit coupling a gap in r²SCAN is usually too narrow, so it needn't be nearer the real one than the gap without."], "values": {"formation_energy_eV_per_atom": -0.766, "energy_above_hull_meV_per_atom": 9, "cohesive_energy_eV_per_atom": 2.62, "band_gap_eV": 0.95, "gap_is_direct": false, "least_direct_gap_eV": 1.47, "density_g_per_cm3": 4.97, "volume_Å3_per_atom": 23.19, "magnetic_order": "none", "formation_energy_with_spin_orbit_eV_per_atom": -0.742, "band_gap_with_spin_orbit_eV": 0.36, "least_direct_gap_with_spin_orbit_eV": 0.91, "dimensions_of_bonding": 3, "is_polar": false, "nearest_neighbours_Å": {"Li–Bi": 2.76, "Li–Ca": 3.37}, "neighbours": {"Li1": "4 Bi (1 at 2.90 and 3 at 3.07 Å), 6 Li (3 at 2.99 and 3 at 3.15 Å) and 1 Ca at 3.37 Å", "Li2": "3 Bi at 2.76 Å, 3 Li at 2.99 Å and 3 Ca at 3.51 Å", "Ca": "8 Li (2 at 3.37 and 6 at 3.51 Å) and 6 Bi at 3.40 Å", "Bi": "7 Li (3 at 2.76, 1 at 2.90 and 3 at 3.07 Å) and 3 Ca at 3.40 Å"}, "lowest_mixture_of_other_formulas": [{"formula": "Li3Bi", "space_group": "P6_3/mmc", "share_of_atoms": 0.571, "formation_energy_eV_per_atom": -0.631, "structure_is_from": "the Materials Project"}, {"formula": "LiCaBi", "space_group": "Pnma", "share_of_atoms": 0.429, "formation_energy_eV_per_atom": -0.966, "structure_is_from": "the Materials Project"}], "energy_above_that_mixture_meV_per_atom": 9}, "structure": {"cell": {"a": 4.763, "c": 24.786}, "sites": [["Li", "6c", 0, 0, 0.1358], ["Li", "6c", 0, 0, 0.4213], ["Ca", "3a", 0, 0, 0], ["Bi", "6c", 0, 0, 0.2528]], "relaxed_in": "r²SCAN", "before_relaxation": {"source": "a calculated one from the Alexandria database", "space_group": "R-3m", "cell": {"a": 4.795, "c": 24.769}, "sites": [["Li", "6c", 0, 0, 0.136], ["Li", "6c", 0, 0, 0.4239], ["Ca", "3a", 0, 0, 0], ["Bi", "6c", 0, 0, 0.2534]]}}, "notes_on_the_results": {"notes": ["The relaxed crystal is itself among the listed phases, one from Alexandria.", "No moments survive from a start with parallel spins.", "The band gap is indirect, from Γ to the zone-boundary point k = (0, 0.5, 1). The least direct gap lies at Γ. Here k is in the reciprocal axes of the conventional cell."]}, "run_times": {"relaxation_and_ground_state": ["The learned potential PET-MAD, first guess at the structure, which DFT may not use (7 atoms): 11 s on 4 vCPUs (Intel Xeon).", "r²SCAN single point, 3 runs (7 atoms): from 6 s (64 k-points, spin-polarised) to 7 s (81 k-points) on 4 vCPUs (Intel Xeon), summing to 20 s.", "r²SCAN relaxation (7 atoms, 108 k-points, 5 steps): 16 s on 4 vCPUs (Intel Xeon).", "r²SCAN single point with band energies, 2 runs (7 atoms, 196 k-points): 13 s (bands at 8 k-points) and 17 s (bands at 98 k-points) on 4 vCPUs (Intel Xeon).", "r²SCAN+SOC single point with band energies (7 atoms, 81 k-points, bands at 9 k-points): 10 s on 4 vCPUs (Intel Xeon).", "r²SCAN+SOC single point with band energies (7 atoms, 81 k-points, with a search for the band edges over many further k-points): 10 s on 16 vCPUs (Intel Xeon).", "Together these used 8.5 vCPU-minutes."]}}